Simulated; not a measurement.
{"material": "amorphous SiO₂/largely crystalline HfO₂ with an oxide layer of 75% Ca and 25% Sc", "family": "dipole layers between amorphous silica and largely crystalline hafnia", "design": {"dopant": "Ca", "codopant": "Sc", "share": 25}, "added_cations_1e14_per_cm2": {"Ca": 5.44, "Sc": 1.81}, "method": "Learned potentials made this structure. NEP89 quenched the two films, and PET-MAD relaxed them, and then, with every mass set to 25 u, melted the middle of the stack at 5000 K, held it at 3200 K for 4.5 ps, cooled it to 1400 K in 9 ps and then to 100 K, and relaxed it. r²SCAN at 500 eV (PAW, Γ point, dipole correction) then relaxed it for up to 12 steps, towards 0.12 eV/Å. Atoms tagged 0 stayed where the potentials put them, and those tagged 2 moved as one body. The undoped stacks' and crystalline oxides' values were calculated beforehand in the DFT code, with the same PAW files. A threshold shift is the vacuum step of a blank, which is the same stack with a layer of HfO₂, less this stack's.", "check_against_measurements": "This method missed its check: for six elements, differences between mean shifts were 0.32 V off, where 0.25 was allowed and predicting no change gives 0.44. That supports a large change's direction, and not its size. The other quantities are unchecked. No measured shift was compared for Ca. Measured with Sc alone, in other stacks: −0.05 V for a whole film of its oxide, with fixed charge taken out (Adachi et al., ECS Transactions 11(4), 157, 2007).", "limits": "There is no silicon channel, gate metal or fixed charge, and the layer was put at the interface by hand. The potentials have no explicit long-range electrostatics. PET-MAD's energies favour large dipoles more than r²SCAN's do, so it probably exaggerates differences between layers. The slab's free faces can set its gap. The melt's height is fixed by an assumed volume for each oxide, which the added thickness mostly repeats.", "note": "This is one small glass. Its step scatters from glass to glass by 0.6 to 1.2 V, depending on the layer, so only the mean of many is a prediction. A state's shares are as the DFT code divides it among the atoms, and another division would give other shares.", "zero_of_the_shifts": "The blank only adds HfO₂ to HfO₂, which should shift nothing, yet its vacuum step lies 0.26 ± 0.05 V from that of the stack with no layer, for an unknown cause. So the zero of these shifts is unsure by about that much, and those from the blank were mostly more negative than the measured ones.", "threshold_shift_of_all_cells_V": {"mean": -0.64, "standard_error": 0.078, "cells": 128, "mean_from_the_stack_with_no_layer": -0.376}, "r2SCAN": {"vacuum_step_hafnia_less_silica_eV": -1.488, "slab_gap_eV": 3.058, "highest_filled_state_shares": {"Si": 0.03, "O": 0.95, "Hf": 0.0, "Ca": 0.03, "Sc": 0.0}, "lowest_empty_state_shares": {"Si": 0.0, "O": 0.29, "Hf": 0.2, "Ca": 0.01, "Sc": 0.48}, "threshold_shift_V": -0.04, "largest_force_left_eV_per_angstrom": 0.103, "dopants": {"Ca": {"effective_coordination_number": 4.68, "oxygen_bond_angstrom": 2.346, "share_of_its_oxygens_on_Si": 0.64, "share_of_its_oxygens_on_Hf": 0.6}, "Sc": {"effective_coordination_number": 5.51, "oxygen_bond_angstrom": 2.111, "share_of_its_oxygens_on_Si": 0.18, "share_of_its_oxygens_on_Hf": 0.91}}, "Si_O_Si_bridges": 39, "oxygens_on_one_Si": 18, "O_O_bonds": 0}, "structure_from_the_learned_potentials": {"cell_angstrom": [10.5, 10.5, 29.0], "elements": "Si O O O O O O O O O Si O Si O O Si Si Si O O O O Si O O O O O Si O O Si O O O Si Si O O O O O O O O Si O Si O O Si Si Si O Si Si Si Si O O Si O O Si O O O Si O O Si O O O Hf Hf Hf O O Hf Hf O O O O Hf O O O Hf O O Hf O O O Hf O O Hf Hf Hf O Hf O O O O Hf O Hf O O O Hf Hf O O O O Hf O Hf O Hf O O O O Hf O O O O O O O Hf O O O O Hf Hf Ca Sc Ca Ca O O O Ca O Ca O Sc O Ca O O O", "tags": "10111111100010110000100100100100111111000100100010111111100011001100011121121111111122221112121212122121122122222111212221212212122211211121122211111111111111111", "positions_angstrom": [[6.14, 3.852, 14.771], [1.604, 3.578, 8.766], [8.917, 1.69, 9.788], [2.697, 2.812, 10.984], [1.536, 7.388, 12.572], [8.093, 9.681, 9.944], [6.686, 0.798, 11.56], [5.915, 4.51, 10.197], [5.52, 9.17, 10.684], [5.848, 6.997, 9.129], [1.526, 3.075, 7.233], [8.261, 9.441, 5.502], [9.218, 2.679, 11.054], [1.726, 1.472, 7.168], [5.633, 7.594, 13.724], [8.483, 5.741, 11.19], [8.939, 3.014, 6.148], [4.393, 4.19, 7.175], [9.164, 0.213, 7.625], [5.529, 4.785, 6.117], [3.892, 0.709, 10.699], [5.599, 0.946, 6.331], [9.341, 0.075, 6.008], [7.355, 6.213, 12.258], [7.541, 5.536, 7.686], [2.897, 3.779, 6.57], [2.128, 0.912, 12.838], [0.413, 10.182, 5.746], [8.28, 0.438, 8.946], [9.859, 6.306, 11.911], [4.138, 5.215, 8.408], [7.196, 8.347, 6.134], [0.287, 3.004, 11.007], [7.532, 8.897, 12.333], [1.359, 0.242, 10.321], [2.371, 1.159, 11.304], [1.531, 9.248, 9.62], [3.505, 9.273, 14.758], [1.435, 9.415, 7.986], [3.192, 10.084, 6.098], [8.231, 4.339, 5.445], [8.875, 2.016, 12.468], [5.116, 2.912, 7.871], [6.744, 0.899, 8.66], [8.41, 6.641, 9.85], [7.1, 5.345, 6.127], [7.702, 2.66, 7.172], [7.386, 6.855, 8.63], [3.056, 8.83, 10.09], [7.171, 6.848, 5.447], [1.514, 3.798, 10.349], [4.97, 5.723, 9.763], [4.714, 10.345, 15.269], [8.523, 4.156, 10.94], [4.295, 9.85, 9.886], [7.155, 7.54, 13.15], [6.968, 9.778, 11.112], [1.708, 10.411, 6.729], [7.702, 8.119, 7.664], [9.097, 1.572, 5.356], [8.255, 1.647, 16.175], [1.424, 5.374, 10.67], [4.488, 10.1, 8.326], [6.295, 1.896, 7.469], [0.662, 7.972, 10.132], [0.948, 9.148, 16.032], [5.653, 8.899, 6.152], [4.717, 10.113, 6.717], [10.487, 3.394, 6.659], [5.482, 0.517, 14.032], [0.827, 6.778, 11.286], [4.064, 6.244, 10.957], [4.779, 5.939, 23.643], [1.282, 5.92, 19.964], [5.332, 5.785, 18.268], [6.218, 9.442, 22.117], [10.468, 2.343, 18.365], [4.448, 6.907, 16.678], [1.203, 9.381, 19.93], [7.714, 0.774, 19.48], [2.736, 7.765, 19.649], [3.731, 2.297, 19.37], [7.509, 3.051, 15.506], [1.734, 7.554, 17.912], [2.338, 5.941, 23.592], [0.968, 2.441, 22.111], [10.03, 9.441, 23.643], [5.103, 0.692, 21.825], [3.988, 4.342, 17.902], [7.211, 1.403, 13.417], [7.067, 6.851, 17.464], [10.352, 7.691, 21.829], [6.253, 7.564, 15.73], [5.104, 7.69, 21.83], [3.839, 6.107, 19.623], [10.354, 4.192, 21.827], [0.326, 9.414, 18.031], [2.338, 2.441, 23.585], [6.957, 9.435, 19.842], [8.884, 4.189, 23.22], [6.221, 2.441, 22.122], [7.86, 4.078, 19.57], [10.03, 5.94, 23.643], [10.454, 5.924, 18.331], [5.757, 9.401, 16.111], [5.104, 4.19, 21.829], [2.379, 0.688, 21.63], [6.662, 4.273, 17.912], [0.969, 5.942, 22.117], [2.338, 9.444, 23.59], [3.632, 4.188, 23.217], [7.589, 2.444, 23.599], [7.632, 4.186, 21.636], [1.456, 0.79, 17.94], [2.671, 4.124, 19.472], [2.677, 7.96, 16.085], [7.631, 0.696, 21.636], [9.048, 2.416, 19.803], [7.63, 7.69, 21.635], [4.779, 9.44, 23.641], [3.632, 0.689, 23.215], [6.504, 2.404, 19.972], [6.218, 5.94, 22.119], [8.155, 0.588, 14.98], [3.633, 7.689, 23.218], [7.588, 9.444, 23.59], [9.271, 4.106, 17.99], [2.382, 4.192, 21.631], [3.72, 9.445, 19.254], [8.883, 7.69, 23.219], [10.032, 2.439, 23.64], [10.352, 0.69, 21.825], [1.318, 4.128, 17.934], [6.265, 3.218, 13.277], [4.779, 2.438, 23.644], [1.271, 2.465, 20.002], [9.835, 6.003, 16.347], [2.681, 0.661, 19.542], [7.589, 5.942, 23.592], [9.596, 7.909, 18.446], [6.458, 5.947, 19.973], [2.381, 7.69, 21.635], [0.968, 9.441, 22.115], [8.884, 0.69, 23.22], [5.178, 2.805, 11.133], [8.123, 5.039, 16.527], [2.879, 4.606, 16.036], [10.423, 7.141, 14.394], [6.62, 5.365, 15.13], [3.882, 0.875, 16.191], [9.49, 0.273, 18.586], [1.817, 0.544, 15.005], [8.997, 5.824, 19.723], [3.74, 7.786, 12.362], [9.818, 1.968, 16.438], [7.854, 7.557, 19.52], [4.737, 3.543, 15.431], [5.16, 2.376, 17.536], [7.324, 1.348, 17.485], [8.025, 7.602, 14.534], [2.05, 6.476, 15.13]]}, "structure_after_r2SCAN": {"cell_angstrom": [10.5, 10.5, 29.0], "elements": "Si O O O O O O O O O Si O Si O O Si Si Si O O O O Si O O O O O Si O O Si O O O Si Si O O O O O O O O Si O Si O O Si Si Si O Si Si Si Si O O Si O O Si O O O Si O O Si O O O Hf Hf Hf O O Hf Hf O O O O Hf O O O Hf O O Hf O O O Hf O O Hf Hf Hf O Hf O O O O Hf O Hf O O O Hf Hf O O O O Hf O Hf O Hf O O O O Hf O O O O O O O Hf O O O O Hf Hf Ca Sc Ca Ca O O O Ca O Ca O Sc O Ca O O O", "tags": "10111111100010110000100100100100111111000100100010111111100011001100011121121111111122221112121212122121122122222111212221212212122211211121122211111111111111111", "positions_angstrom": [[6.291, 3.613, 14.634], [1.604, 3.578, 8.766], [8.966, 1.66, 9.774], [2.794, 2.737, 10.936], [1.618, 7.36, 12.545], [8.134, 9.626, 9.88], [6.773, 0.674, 11.496], [6.0, 4.488, 10.116], [5.565, 9.074, 10.661], [5.848, 6.997, 9.129], [1.526, 3.075, 7.233], [8.261, 9.441, 5.502], [9.312, 2.625, 11.036], [1.726, 1.472, 7.168], [5.776, 7.413, 13.708], [8.577, 5.682, 11.12], [8.939, 3.014, 6.148], [4.393, 4.19, 7.175], [9.164, 0.213, 7.625], [5.529, 4.785, 6.117], [3.97, 0.617, 10.726], [5.599, 0.946, 6.331], [9.341, 0.075, 6.008], [7.442, 6.069, 12.201], [7.541, 5.536, 7.686], [2.897, 3.779, 6.57], [2.243, 0.87, 12.859], [0.413, 10.182, 5.746], [8.28, 0.438, 8.946], [9.939, 6.258, 11.856], [4.138, 5.215, 8.408], [7.196, 8.347, 6.134], [0.394, 2.902, 11.037], [7.612, 8.754, 12.266], [1.434, 0.17, 10.357], [2.459, 1.094, 11.315], [1.581, 9.199, 9.607], [3.654, 8.985, 14.683], [1.435, 9.415, 7.986], [3.192, 10.084, 6.098], [8.231, 4.339, 5.445], [8.943, 1.966, 12.441], [5.116, 2.912, 7.871], [6.744, 0.899, 8.66], [8.442, 6.628, 9.82], [7.1, 5.345, 6.127], [7.702, 2.66, 7.172], [7.386, 6.855, 8.63], [3.106, 8.75, 10.05], [7.171, 6.848, 5.447], [1.591, 3.729, 10.356], [5.01, 5.685, 9.749], [4.85, 10.069, 15.196], [8.659, 4.107, 10.844], [4.341, 9.774, 9.878], [7.282, 7.393, 13.097], [7.03, 9.649, 11.063], [1.708, 10.411, 6.729], [7.702, 8.119, 7.664], [9.097, 1.572, 5.356], [8.456, 1.3, 16.003], [1.51, 5.3, 10.703], [4.488, 10.1, 8.326], [6.295, 1.896, 7.469], [0.726, 7.906, 10.104], [1.108, 8.724, 15.9], [5.653, 8.899, 6.152], [4.717, 10.113, 6.717], [10.487, 3.394, 6.659], [5.613, 0.271, 13.976], [0.916, 6.727, 11.262], [4.124, 6.151, 10.976], [5.101, 5.506, 23.48], [1.554, 5.479, 19.793], [5.546, 5.408, 18.11], [6.54, 9.01, 21.953], [10.689, 1.942, 18.199], [4.665, 6.63, 16.598], [1.473, 8.968, 19.773], [7.952, 0.365, 19.317], [2.999, 7.364, 19.476], [3.975, 1.89, 19.183], [7.66, 2.699, 15.308], [1.946, 7.13, 17.76], [2.659, 5.508, 23.429], [1.289, 2.009, 21.948], [10.352, 9.008, 23.48], [5.425, 0.259, 21.662], [4.165, 3.994, 17.734], [7.317, 1.219, 13.347], [7.293, 6.513, 17.358], [10.674, 7.259, 21.665], [6.447, 7.332, 15.684], [5.426, 7.257, 21.666], [4.11, 5.721, 19.501], [10.675, 3.759, 21.664], [0.543, 8.998, 17.899], [2.659, 2.009, 23.421], [7.208, 9.025, 19.706], [9.206, 3.757, 23.057], [6.543, 2.008, 21.958], [8.087, 3.677, 19.393], [10.352, 5.508, 23.48], [10.685, 5.518, 18.187], [5.906, 9.154, 16.063], [5.425, 3.757, 21.666], [2.701, 0.256, 21.466], [6.875, 3.907, 17.734], [1.29, 5.509, 21.954], [2.659, 9.012, 23.426], [3.953, 3.756, 23.054], [7.91, 2.011, 23.436], [7.953, 3.754, 21.473], [1.663, 0.369, 17.758], [2.901, 3.715, 19.305], [2.875, 7.557, 15.95], [7.953, 0.264, 21.473], [9.295, 2.009, 19.633], [7.952, 7.258, 21.472], [5.1, 9.007, 23.477], [3.953, 0.256, 23.052], [6.763, 1.997, 19.808], [6.54, 5.507, 21.956], [8.323, 0.261, 14.796], [3.954, 7.257, 23.055], [7.91, 9.012, 23.426], [9.482, 3.717, 17.815], [2.703, 3.76, 21.467], [3.959, 9.042, 19.043], [9.204, 7.258, 23.056], [10.354, 2.007, 23.477], [10.674, 0.258, 21.662], [1.527, 3.692, 17.768], [6.354, 3.031, 13.129], [5.101, 2.006, 23.48], [1.527, 2.035, 19.827], [10.038, 5.664, 16.218], [2.929, 0.257, 19.348], [7.91, 5.509, 23.428], [9.828, 7.499, 18.333], [6.722, 5.504, 19.812], [2.702, 7.258, 21.471], [1.29, 9.008, 21.952], [9.206, 0.258, 23.056], [5.321, 2.716, 10.998], [8.331, 4.706, 16.371], [2.978, 4.129, 15.848], [10.573, 6.967, 14.357], [6.812, 5.097, 15.025], [4.013, 0.595, 16.118], [9.704, -0.145, 18.42], [1.935, 0.238, 14.992], [9.256, 5.404, 19.58], [3.852, 7.704, 12.365], [10.027, 1.6, 16.259], [8.095, 7.138, 19.364], [4.927, 3.25, 15.331], [5.392, 2.042, 17.373], [7.559, 1.009, 17.33], [8.191, 7.412, 14.456], [2.254, 6.088, 14.994]]}, "run_times": ["melt and quench of 2 cells with the learned potential PET-MAD, 64 runs (161 atoms): 2,062 to 7,058 s each on 4 vCPUs (AMD EPYC, Intel Xeon).", "r²SCAN relaxation, 128 runs (161 atoms): 92 to 856 s each on 16 vCPUs (AMD EPYC, Intel Xeon).", "HSE06 single point, 4 runs (161 atoms): 427 to 442 s each on 16 vCPUs (AMD EPYC)."]}